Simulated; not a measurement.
{"subject": "2H-MoTe₂ with Mn on 4.17% of the Mo sites (5.4×10²⁰ cm⁻³)", "series": ["Dopants on 4.17% of the Mo sites of 2H-MoTe₂ (5.4×10²⁰ cm⁻³)", "Mn on Mo in 2H-MoTe₂"], "host": {"name": "2H-MoTe₂", "space_group": "P6_3/mmc", "conventional_vectors_ang": {"a": [3.542, 0.0, 0.0], "b": [-1.771, 3.068, 0.0], "c": [0.0, 0.0, 14.181]}, "about": "Its lattice was relaxed beforehand in our DFT code, with r²SCAN+rVV10. It's the bulk layered crystal, and not a monolayer. Where the cell has several layers, only one holds a dopant.", "conduction_edge_at": "0.58 of the way from Γ to K", "valence_edge_at": "Γ"}, "cell": {"about": "One neutral dopant in a periodic cell with the undoped lattice, so the dopants form an ordered array, all of them substitutional, with no pairs, clusters or compensating defects. It doesn't show whether so much can be dissolved, or how much of it would be active in a real sample. In particular, one neutral dopant can't form a negative DX centre by taking another's electron.", "formula": "Mo23Te48Mn", "nearest_dopants_apart_ang": 12.3, "vectors_ang": [[0.0, 12.271, 0.0], [-10.627, 6.135, 0.0], [0.0, 0.0, 14.181]]}, "structure": {"method": "r²SCAN+rVV10 in VASP 6.6.1 (our patched build), on a k-mesh of 3×3×3, through Γ, with our own optimiser. PBEsol first relaxed 6 starts with no symmetry in a cell of 72 atoms: the dopant on its site, with its neighbours moved out or in, with a bond broken in either of two ways, and shaken. r²SCAN+rVV10 then relaxed the lowest few there, each with the symmetry that it nearly had, and the best once more with no symmetry and a bond stretched. A form with less symmetry is taken only if it's lower by about 0.03 eV. In r²SCAN+rVV10, a dopant whose valence differs from the replaced atom's began with a moment, and unless one is given lost it, or was lower without it. A hybrid's own relaxation, which wasn't run, might trap a carrier that this leaves free.", "site": "Mo site, beside 6 Te", "point_group": "mm2", "keeps_the_site's_symmetry": false, "dopant's_move_ang": 0.13, "bonds_ang": ["Te 2.642", "Te 2.642", "Te 2.677", "Te 2.677", "Te 2.677", "Te 2.677"], "moment_bohr_magnetons": 1.0, "the_replaced_atom's_bonds_ang": ["Te 2.722", "Te 2.722", "Te 2.722", "Te 2.722", "Te 2.722", "Te 2.722"], "atoms_near_the_dopant_ang": ["Mn 0.000 0.000 0.000", "Te 0.000 1.966 1.764", "Te 0.000 1.966 -1.764", "Te -1.720 -1.145 1.703", "Te -1.720 -1.145 -1.703", "Te 1.720 -1.145 1.703", "Te 1.720 -1.145 -1.703", "Mo -1.790 3.018 0.000", "Mo 1.790 3.018 0.000", "Mo 3.610 -0.137 0.000", "Mo -3.610 -0.137 0.000", "Mo -1.768 -3.307 0.000", "Mo 1.768 -3.307 0.000"], "other_forms": [{"energy_over_it_eV": 0.06, "site": "Mo site, beside 6 Te", "point_group": "-6m2", "keeps_the_site's_symmetry": true, "dopant's_move_ang": 0.0, "bonds_ang": ["Te 2.664", "Te 2.664", "Te 2.664", "Te 2.664", "Te 2.664", "Te 2.664"], "moment_bohr_magnetons": 1.0}], "notes": ["Another site or form lies close, and the other methods might prefer it."]}, "lattice_strain": {"method": "r²SCAN+rVV10 in VASP 6.6.1 (our patched build): the doped cell's stress, less the undoped cell's and corrected for the plane waves' cutoff and the forces left on its atoms, over the host's stiffness. This is the strain that would free the cell, to first order, averaged over the dopant's orientations. It includes the free carriers' own effect. The bands below are at the undoped lattice, and the gap's further change is the undoped host's under this strain, in r²SCAN+rVV10.", "known_error": "Against measured lattices, for 17 dopants in Si, Ge, diamond, GaAs, GaSb and two oxides, the median error in the strain over the dopants' density was 0.25 Å³, or 9%, with every sign right, which passed our check. In those oxides, Nb's in SrTiO₃ was 1% too large, and Sn's in In₂O₃ 37% too small. It has no layered host.", "mean_linear_strain_percent": 0.058, "by_axis_percent": {"across c": 0.178, "along c": -0.183}, "linear_strain_over_the_dopants'_density_ang3": 1.07, "gap's_further_change_eV": -0.014}, "bands": {"method": "Each method is a self-consistent run in VASP 6.6.1 (our patched build) on the structure above, with a Gaussian smearing of 0.08 eV and no spin–orbit coupling. Our own script unfolds its orbitals by projecting them on the host's Bloch states. A doped cell's band edge is where most of the weight of the host's edge state has gone, so the dopant's own states may lie in the gap beyond it. Where the dopant splits degenerate states, an edge or valley is the mean of those that fold onto one k-point of the cell. Changes are from the same cell with no dopant, and an edge's own shift is against the mean potential at the cores of the host's atoms beyond the dopant's neighbours. A share on an atom is that of the weight within all the atoms' spheres. Carriers count as free where over half of their orbital (or 35%, if that gives a whole number of them) lies on the host's few states nearest the edge, or nearly all on its nearest dozen, and the edge itself holds some. Two filled orbitals that share one such state evenly count as one. The plane waves reach 430 eV, with the PAW files Mn_pv, Mo_sv and Te_GW. Levels are from the doped cell's valence edge, and their ranges are over the k-points that were run. The dopant's own are the states with over a quarter of their weight on it, within the energies that were looked at. For these levels, an edge that isn't well defined is taken as the undoped cell's, aligned by the potential at the cores, or, in a cell with no free carriers or partly filled band, as its lowest empty level, if that is higher.", "known_error": "Which of a dopant's carriers are bound, and its own levels, weren't checked against measurements, and one dopant in a cell can't be a mixture of charge states. Mo on 6.25% of In₂O₃'s In sites has no free electrons here in HSE06, though measured Mo-doped films have 2 to 5×10²⁰ cm⁻³. In our tests on F in ZnO and Al in Si, a cutoff of 620 eV with finer grids moved the meta-GGAs' change of gap, Fermi level and mass by at most 1%. For Al in 54 atoms of Si, a finer k-mesh moved HSE06's by 3%, 1% and under 1%. The array's shape matters. For 147 dopants in two shapes of cell, scaled to one concentration, r²SCAN's change of gap differed by a median of 0.012 eV (28% of it), and for one in ten by over 0.04 eV, or more than its own size. ", "r²SCAN, a meta-GGA": {"k_mesh": "3×3×3, through Γ", "spin": "It was started with a moment, and the array's moments are all parallel. An edge's level is the two spins' mean.", "outcome": "It gives no free carriers.", "moment_bohr_magnetons": {"cell": 1.0, "in_the_dopant's_sphere": 3.03, "in_its_neighbours'": -0.65}, "undoped_gap_eV": 0.878, "gap_change_eV": 0.054, "conduction_edge": {"shift_eV": 0.024, "weight_kept_percent": 63, "on_the_dopant_percent": 0.5, "split_in_the_minority_spin_between": [{"shift_eV": -0.094, "weight_percent": 32}, {"shift_eV": 0.023, "weight_percent": 22}, {"shift_eV": 0.079, "weight_percent": 36}], "minority_spin_over_majority_eV": -0.096}, "valence_edge": {"shift_eV": -0.031, "weight_kept_percent": 88, "on_the_dopant_percent": 2.1, "split_in_the_majority_spin_between": [{"shift_eV": -0.151, "weight_percent": 59}, {"shift_eV": 0.163, "weight_percent": 28}, {"shift_eV": 0.523, "weight_percent": 7}], "minority_spin_over_majority_eV": 0.037}, "gap_between_the_cell's_filled_and_empty_bands_at_the_k_points_run_eV": 0.261, "next_valleys": [{"band": "conduction", "at": "K", "from_the_edge_when_undoped_eV": 0.139, "change_eV": 0.011}, {"band": "valence", "at": "K", "from_the_edge_when_undoped_eV": 0.071, "change_eV": -0.019}], "impurity_bands_in_the_gap": [{"spin": "majority", "mean_eV": 0.25, "range_eV": [0.17, 0.29], "filled_percent": 100, "on_the_dopant_percent": 6, "on_its_neighbours_percent": 12, "can_hold_electrons": 1}, {"spin": "majority", "mean_eV": 0.66, "range_eV": [0.55, 0.75], "filled_percent": 0, "on_the_dopant_percent": 7, "on_its_neighbours_percent": 13, "can_hold_electrons": 2}], "energies_looked_at_eV": [-1.0, 1.8], "notes": ["The cell's own gap is narrower than that between these edges, since other states lie between them."]}, "TASK, a meta-GGA made for band gaps": {"k_mesh": "3×3×3, through Γ", "spin": "It was started with a moment, and the array's moments are all parallel. An edge's level is the two spins' mean.", "outcome": "It gives no free carriers.", "moment_bohr_magnetons": {"cell": 1.0, "in_the_dopant's_sphere": 3.44, "in_its_neighbours'": -0.82}, "undoped_gap_eV": 1.085, "gap_change_eV": 0.078, "conduction_edge": {"shift_eV": 0.046, "weight_kept_percent": 73, "on_the_dopant_percent": 0.3, "split_in_the_minority_spin_between": [{"shift_eV": -0.22, "weight_percent": 11}, {"shift_eV": -0.042, "weight_percent": 24}, {"shift_eV": 0.013, "weight_percent": 26}, {"shift_eV": 0.074, "weight_percent": 24}], "minority_spin_over_majority_eV": -0.063}, "valence_edge": {"shift_eV": -0.031, "weight_kept_percent": 87, "on_the_dopant_percent": 1.5, "split_in_the_majority_spin_between": [{"shift_eV": -0.146, "weight_percent": 62}, {"shift_eV": 0.193, "weight_percent": 25}, {"shift_eV": 0.66, "weight_percent": 7}], "minority_spin_over_majority_eV": 0.035}, "gap_between_the_cell's_filled_and_empty_bands_at_the_k_points_run_eV": 0.377, "next_valleys": [{"band": "conduction", "at": "K", "from_the_edge_when_undoped_eV": 0.027, "change_eV": -0.016}, {"band": "valence", "at": "K", "from_the_edge_when_undoped_eV": 0.04, "change_eV": -0.02}], "impurity_bands_in_the_gap": [{"spin": "minority", "mean_eV": 0.1, "range_eV": [0.06, 0.15], "filled_percent": 100, "on_the_dopant_percent": 5, "on_its_neighbours_percent": 5, "can_hold_electrons": 1}, {"spin": "majority", "mean_eV": 0.28, "range_eV": [0.2, 0.31], "filled_percent": 100, "on_the_dopant_percent": 4, "on_its_neighbours_percent": 12, "can_hold_electrons": 1}, {"spin": "majority", "mean_eV": 0.87, "range_eV": [0.69, 1.08], "filled_percent": 0, "on_the_dopant_percent": 13, "on_its_neighbours_percent": 31, "can_hold_electrons": 4}, {"spin": "minority", "mean_eV": 1.03, "range_eV": [0.85, 1.13], "filled_percent": 0, "on_the_dopant_percent": 0, "on_its_neighbours_percent": 5, "can_hold_electrons": 1}], "energies_looked_at_eV": [-1.0, 2.0], "notes": ["The cell's own gap is narrower than that between these edges, since other states lie between them."]}, "LAK, a meta-GGA made for gaps and bonding": {"k_mesh": "3×3×3, through Γ", "spin": "It was started with a moment, and the array's moments are all parallel. An edge's level is the two spins' mean.", "outcome": "It gives no free carriers.", "moment_bohr_magnetons": {"cell": 1.0, "in_the_dopant's_sphere": 3.15, "in_its_neighbours'": -0.69}, "undoped_gap_eV": 0.941, "conduction_edge": {"note": "It isn't well defined, since the dopant spreads its weight over levels that lie well apart.", "split_in_the_minority_spin_between": [{"shift_eV": -0.13, "weight_percent": 26}, {"shift_eV": 0.017, "weight_percent": 20}, {"shift_eV": 0.057, "weight_percent": 33}, {"shift_eV": 0.105, "weight_percent": 10}]}, "valence_edge": {"shift_eV": -0.042, "weight_kept_percent": 86, "on_the_dopant_percent": 1.9, "split_in_the_majority_spin_between": [{"shift_eV": -0.169, "weight_percent": 48}, {"shift_eV": -0.118, "weight_percent": 9}, {"shift_eV": 0.139, "weight_percent": 30}, {"shift_eV": 0.632, "weight_percent": 8}], "minority_spin_over_majority_eV": 0.03}, "gap_between_the_cell's_filled_and_empty_bands_at_the_k_points_run_eV": 0.409, "next_valleys": [{"band": "conduction", "at": "K", "from_the_edge_when_undoped_eV": 0.172, "change_eV": null}, {"band": "valence", "at": "K", "from_the_edge_when_undoped_eV": 0.025, "change_eV": -0.027}], "impurity_bands_in_the_gap": [{"spin": "minority", "mean_eV": 0.11, "range_eV": [0.07, 0.17], "filled_percent": 100, "on_the_dopant_percent": 7, "on_its_neighbours_percent": 5, "can_hold_electrons": 1}, {"spin": "majority", "mean_eV": 0.23, "range_eV": [0.15, 0.26], "filled_percent": 100, "on_the_dopant_percent": 5, "on_its_neighbours_percent": 12, "can_hold_electrons": 1}, {"spin": "majority", "mean_eV": 0.78, "range_eV": [0.67, 0.86], "filled_percent": 0, "on_the_dopant_percent": 6, "on_its_neighbours_percent": 12, "can_hold_electrons": 2}], "energies_looked_at_eV": [-1.0, 1.9]}, "no_result": {"HSE06": "It wasn't run in this cell."}, "agreement": "The methods agree on the number of free carriers. At the undoped lattice the gap widens in r²SCAN and TASK."}, "run_times": ["PBEsol relaxation of a doped cell in VASP, 6 runs (72 atoms): 1,235 to 2,173 s each on 16 vCPUs (AMD EPYC, Intel Xeon).", "r²SCAN+rVV10 relaxation of a doped cell in VASP, 4 runs (72 atoms): 3,448 to 9,128 s each on 32 vCPUs (AMD EPYC, Intel Xeon).", "r²SCAN bands of the doped cell in VASP (72 atoms): 3,329 s on 32 vCPUs (AMD EPYC).", "r²SCAN bands of the undoped cell in VASP (72 atoms): 1,180 s on 32 vCPUs (AMD EPYC).", "TASK bands of the doped cell in VASP (72 atoms): 3,568 s on 32 vCPUs (AMD EPYC).", "TASK bands of the undoped cell in VASP (72 atoms): 1,062 s on 32 vCPUs (AMD EPYC).", "LAK bands of the doped cell in VASP (72 atoms): 3,174 s on 32 vCPUs (AMD EPYC).", "LAK bands of the undoped cell in VASP (72 atoms): 1,433 s on 32 vCPUs (Intel Xeon).", "r²SCAN+rVV10 stress of the doped cell in VASP (72 atoms): 7,929 s on 32 vCPUs (AMD EPYC).", "r²SCAN+rVV10 stress of the undoped cell in VASP (72 atoms): 1,486 s on 32 vCPUs (AMD EPYC)."]}